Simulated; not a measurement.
{"formula": "Pd12Sn3Ge", "space_group": "P4/mmm", "property": "Mössbauer parameters", "of": {"nucleus": "119Sn"}, "method": {"name": "r²SCAN", "program": "dft", "known_error": "In our tests its isomer shifts missed 27 measured ones by 0.12 mm/s on average, and its splittings were typically a quarter off, and too large for tin(II)."}, "notes": ["The parameters are for atoms at rest. Velocities are for the γ ray of 23.87 keV. The splitting has the sign of eQVzz, for the excited level's tabulated quadrupole moment Q of −132 mb (Stone, IAEA, INDC(NDS)-0833, 2021). A site's number counts its element's sites in the structure's order.", "The isomer shift is against CaSnO₃ or SnO₂, from the density at the nucleus by a straight line that is fitted to the measured shifts of 27 sites. How well it ranks similar crystals hasn't been tested.", "Spin–orbit coupling is left out, which can move the gradients at and beside Sn. In our tests it moved some heavy elements' by next to nothing, and Bi's in Bi₂Se₃ by over half."], "structure": {"cell": {"a": 3.98, "c": 15.867}, "sites": [["Pd", "1a", 0, 0, 0], ["Pd", "1b", 0, 0, 0.5], ["Pd", "2g", 0, 0, 0.254], ["Pd", "4i", 0, 0.5, 0.1268], ["Pd", "4i", 0, 0.5, 0.381], ["Sn", "1c", 0.5, 0.5, 0], ["Sn", "2h", 0.5, 0.5, 0.2535], ["Ge", "1d", 0.5, 0.5, 0.5]], "relaxed_in": "r²SCAN", "starting_structure": "a calculated one from the Alexandria database"}, "values": {"sites": {"Sn1": {"isomer_shift_mm_per_s": 1.71, "quadrupole_splitting_mm_per_s": -0.01, "Vzz_1e21_V_per_m2": 0.151, "asymmetry": 0, "Vzz_axis": "along c"}, "Sn2": {"isomer_shift_mm_per_s": 1.71, "quadrupole_splitting_mm_per_s": -0.05, "Vzz_1e21_V_per_m2": 0.57, "asymmetry": 0, "Vzz_axis": "along c"}}, "mean_isomer_shift_mm_per_s": 1.71}, "ground_state": {"method": "r²SCAN", "program": "dft", "energy_above_hull_meV_per_atom": 25, "magnetic_order": "none"}, "notes_on_the_results": {"notes": ["By Löwdin's projections, Sn1's valence shell holds 1.43 s and 2.47 p electrons, of which the p orbital along the axis of Vzz holds 0.83 electrons, and the two across it 0.82 each on average; Sn2's valence shell holds 1.43 s and 2.47 p electrons, of which the p orbital along the axis of Vzz holds 0.82 electrons, and the two across it 0.83 each on average. These counts move charge from anions to cations, so they compare only between sites with like neighbours, and to about 0.03 electron. In our tests an imbalance of under 0.2 electron followed the gradient poorly. In a few test crystals an s electron was worth about +3.6 mm/s of shift, and a p electron −0.4."]}, "run_times": {"this_property": ["r²SCAN single point with electric field gradients (16 atoms, 768 k-points): 28 s on 16 vCPUs (Intel Xeon).", "r²SCAN single point with electric field gradients (16 atoms, 392 k-points): 51 s on 4 vCPUs (Intel Xeon).", "r²SCAN single point (16 atoms, 864 k-points): 30 s on 16 vCPUs (AMD EPYC).", "Together these used 19 vCPU-minutes."]}}